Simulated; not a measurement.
{"formula": "BiSnF7", "space_group": "P2_1/c", "property": "orbital make-up of the electronic states", "method": {"name": "r²SCAN, with Löwdin's projections of the states", "program": "our DFT code", "known_error": "In our tests on 61 crystals, our DFT code and VASP agreed within 0.05 eV on a centre and 1 point on a share nine times in ten, but another choice of orbitals often changes a share by 10 to 60% of itself, and typically moves a centre by 0.1 eV, or by 0.3 for an early metal's d and 0.7 for a metal's p."}, "notes": ["Our DFT code projects the states on free atoms' orbitals, made orthogonal by Löwdin's method, and our own script averages over energy, so counts and shares are approximate.", "A shell's centre is the mean energy of the middle 80% of its filled states, over all its element's atoms, and its marks are the means around their 10% and 90% points. Its count includes its share of the bonds, so a formally empty shell has one too.", "What a shell has below the lowest energy that is counted, as in the 2s bands of N, O and F, is left out, so its count can be short.", "Energies are from the valence-band top, and states are counted down to −12 eV, or −17 for Bi 6s and Sn 5s. A shell may have gaps between its marks, so its centre is a mean and needn't be a level. Weight in a distant band can pull a mark far out, and the centre too.", "The shares of the highest filled and the lowest empty state are means over any states that are degenerate with them. Those within 0.3 eV can differ, since a flatter band nearby can outweigh that state.", "The rest of the states lies in shells that aren't named, such as most elements' outer s, or in no orbital, as between the atoms.", "These states are calculated without spin–orbit coupling, which would split Bi 6p and Sn 5p.", "The remaining notes are on the crystal's structure and ground state.", "Without spin–orbit coupling, the gap in r²SCAN of a compound of Pb, Bi or Po can be far wider than the real one, as it is in PbTe and Bi₂Te₃.", "With spin–orbit coupling a gap in r²SCAN is usually too narrow, so it needn't be nearer the real one than the gap without."], "caution": "The crystal's structure or ground state is in some doubt; see the notes after the results.", "values": {"filled_shells": {"Bi 6s": {"electrons_per_atom": 1.9, "centre_eV": -6.83, "lower_mark_eV": -9.2, "upper_mark_eV": -0.5}, "Bi 6p": {"electrons_per_atom": 0.9, "centre_eV": -4.16, "lower_mark_eV": -5.6, "upper_mark_eV": -2.6}, "Sn 5s": {"electrons_per_atom": 0.5, "centre_eV": -6.6, "lower_mark_eV": -7.4, "upper_mark_eV": -5.1}, "Sn 5p": {"electrons_per_atom": 0.6, "centre_eV": -4.14, "lower_mark_eV": -5.0, "upper_mark_eV": -2.6}, "F 2p": {"electrons_per_atom": 5.6, "centre_eV": -2.61, "lower_mark_eV": -4.9, "upper_mark_eV": -1.6}}, "shares_within_0.3_eV_of_the_valence_band_top_percent": {"F 2p": 67, "Bi 6s": 28, "Bi 6p": 2, "Sn 5p": 1, "the rest": 2}, "shares_within_0.3_eV_of_the_conduction_band_bottom_percent": {"Bi 6p": 36, "Sn 5s": 35, "F 2p": 16, "the rest": 12}, "shares_of_the_highest_filled_state_percent": {"F 2p": 68, "Bi 6s": 28, "Bi 6p": 2, "the rest": 2}, "shares_of_the_lowest_empty_state_percent": {"Bi 6p": 36, "Sn 5s": 36, "F 2p": 15, "the rest": 13}}, "structure": {"cell": {"a": 9.154, "b": 5.619, "c": 12.293, "beta": 118.03}, "sites": [["Bi", "4e", 0.1849, 0.24, 0.2628], ["Sn", "4e", 0.2719, 0.7429, 0.0413], ["F", "4e", 0.0273, 0.7424, 0.9449], ["F", "4e", 0.0329, 0.5982, 0.7303], ["F", "4e", 0.2517, 0.5571, 0.1703], ["F", "4e", 0.2696, 0.0305, 0.1321], ["F", "4e", 0.2725, 0.0578, 0.457], ["F", "4e", 0.2887, 0.5628, 0.4143], ["F", "4e", 0.4867, 0.2222, 0.3636]], "relaxed_in": "r²SCAN", "starting_structure": "a guess, made by putting other elements into another crystal's structure, and relaxing or resizing it with learned potentials"}, "ground_state": {"method": "r²SCAN", "program": "our DFT code", "energy_above_hull_meV_per_atom": 0, "magnetic_order": "none"}, "notes_on_the_results": {"notes": ["The remaining notes are on the crystal's structure and ground state.", "The ground state's band edges weren't searched for again with spin–orbit coupling, so its gap with that may be too wide."]}, "run_times": {"this_property": ["Our DFT code, r²SCAN single point with density of states (36 atoms, 45 k-points, 350-point k-mesh for the density of states): 68 s on 16 vCPUs (AMD EPYC)."]}}